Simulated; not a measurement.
{"series": "The ions of Cu(PH3)X, in the gas", "what_changes": "the ligand X", "about": "These values are gathered from the members' own records, and the series may have further members that aren't given here. A pair of members is compared in the methods that have both. The methods disagree on it if two put it in opposite orders, each by more than any stated margin, and it's otherwise too close to tell if one is within that margin. Signs are counted likewise. A percentage is null where the mean size is within the margin. Agreement between methods doesn't show that they're right.", "quantities": [{"quantity": "the vertical ionisation energy, in eV", "methods_and_checks": ["Single points in PySCF, in a triple-zeta basis with diffuse functions (quadruple zeta for CCSD(T)), on ωB97X-D3(BJ) structures, with a shared spin–orbit shift and, unless the value is vertical, zero-point energy. A member may never have been made. The check that follows covers only the members that are marked as within it. On 24 measured vertical ionisation energies of transition metals' compounds (d⁰ and d¹⁰ halides and oxides, metallocenes and two carbonyls), ωB97M-V is off by a mean of 0.22 eV (2.3%), which passes the limit of 5% that was set beforehand, as do its trends."], "members": [{"member": "CuCp(PH3) (X = Cp)", "ωB97M-V": 7.4, "PBE0-D3(BJ)": 7.31, "r²SCAN-D4": 7.27, "B2GP-PLYP-D3(BJ)": 7.47, "CCSD(T)": 7.5}, {"member": "CuCl(PH3) (X = Cl)", "ωB97M-V": 9.36, "PBE0-D3(BJ)": 9.21, "r²SCAN-D4": 9.13, "B2GP-PLYP-D3(BJ)": 9.36, "CCSD(T)": 9.58}, {"member": "Cu(acac)(PH3) (X = acac, acetylacetonato)", "note": "The double hybrid lies 0.94 eV outside the other functionals' range for this value. Either side may be wrong, as where one determinant describes a species badly.", "ωB97M-V": 7.71, "PBE0-D3(BJ)": 7.42, "r²SCAN-D4": 7.22, "B2GP-PLYP-D3(BJ)": 8.65}, {"member": "Cu(nacnac)(PH3) (X = nacnac, N,N'-dimethyl-2,4-pentanediiminato)", "note": "In the reference determinant of B2GP-PLYP-D3(BJ), Cu(nacnac)(PH3)⁺ at the neutral's structure is a mixture of spins (⟨S²⟩ is 0.94, against 0.75 for a pure doublet), which makes B2GP-PLYP-D3(BJ) less sure.", "ωB97M-V": 6.39, "PBE0-D3(BJ)": 6.32, "r²SCAN-D4": 6.32, "B2GP-PLYP-D3(BJ)": 6.59}], "agreement": {"margin": 0.05, "all methods": {"on_each_member's_sign": {"agree": 4, "disagree": 0}, "on_each_pair's_order": {"agree": 5, "disagree": 0, "too_close_to_tell": 1}}, "PBE0-D3(BJ) against ωB97M-V": {"on_each_member's_sign": {"agree": 4, "disagree": 0}, "on_each_pair's_order": {"agree": 6, "disagree": 0}, "mean_difference": -0.15, "mean_absolute_difference_as_percent_of_the_mean_size": 1.9, "mean_absolute_difference_in_changes_between_members_as_percent_of_their_mean_size": 7.8}, "r²SCAN-D4 against ωB97M-V": {"on_each_member's_sign": {"agree": 4, "disagree": 0}, "on_each_pair's_order": {"agree": 5, "disagree": 0, "too_close_to_tell": 1}, "mean_difference": -0.23, "mean_absolute_difference_as_percent_of_the_mean_size": 3.0, "mean_absolute_difference_in_changes_between_members_as_percent_of_their_mean_size": 14.8}, "B2GP-PLYP-D3(BJ) against ωB97M-V": {"on_each_member's_sign": {"agree": 4, "disagree": 0}, "on_each_pair's_order": {"agree": 6, "disagree": 0}, "mean_difference": 0.302, "mean_absolute_difference_as_percent_of_the_mean_size": 3.9, "mean_absolute_difference_in_changes_between_members_as_percent_of_their_mean_size": 32.0}, "CCSD(T) against ωB97M-V": {"on_each_member's_sign": {"agree": 2, "disagree": 0}, "on_each_pair's_order": {"agree": 1, "disagree": 0}, "mean_difference": 0.16, "mean_absolute_difference_as_percent_of_the_mean_size": 1.9, "mean_absolute_difference_in_changes_between_members_as_percent_of_their_mean_size": 6.1}}}, {"quantity": "the adiabatic ionisation energy, in eV", "methods_and_checks": ["Single points in PySCF, in a triple-zeta basis with diffuse functions (quadruple zeta for CCSD(T)), on ωB97X-D3(BJ) structures, with a shared spin–orbit shift and, unless the value is vertical, zero-point energy. A member may never have been made. Each ion has the lowest form that any start reached. Other isomers weren't searched for, and may lie lower. The check that follows covers only the members that are marked as within it. On 23 measured adiabatic ionisation energies of transition metals' compounds (small oxides, carbonyls, Cp compounds and three monofluorides), ωB97M-V is off by a mean of 0.22 eV (2.9%), which passes the limit of 5% that was set beforehand, as do its trends."], "members": [{"member": "CuCp(PH3) (X = Cp)", "ωB97M-V": 7.18, "PBE0-D3(BJ)": 7.13, "r²SCAN-D4": 7.14, "B2GP-PLYP-D3(BJ)": 7.31, "CCSD(T)": 7.31}, {"member": "CuCl(PH3) (X = Cl)", "note": "The double hybrid lies 0.98 eV outside the other functionals' range for this value. Either side may be wrong, as where one determinant describes a species badly. In B2GP-PLYP-D3(BJ) the adiabatic ionisation energy is above the vertical one, by up to 0.84 eV in electronic energy, which a method's own lowest structures and states couldn't give. These are single points on ωB97X-D3(BJ)'s, so at least one of the two values is poor there. Its own record has more doubts.", "ωB97M-V": 9.25, "PBE0-D3(BJ)": 9.08, "r²SCAN-D4": 9.03, "B2GP-PLYP-D3(BJ)": 10.22, "CCSD(T)": 9.59}, {"member": "Cu(acac)(PH3) (X = acac, acetylacetonato)", "note": "The double hybrid lies 0.71 eV outside the other functionals' range for this value. Either side may be wrong, as where one determinant describes a species badly.", "ωB97M-V": 7.19, "PBE0-D3(BJ)": 6.97, "r²SCAN-D4": 6.91, "B2GP-PLYP-D3(BJ)": 7.9}, {"member": "Cu(nacnac)(PH3) (X = nacnac, N,N'-dimethyl-2,4-pentanediiminato)", "note": "In the reference determinant of B2GP-PLYP-D3(BJ), Cu(nacnac)(PH3)⁺ is a mixture of spins (⟨S²⟩ is 0.91, against 0.75 for a pure doublet), which makes B2GP-PLYP-D3(BJ) less sure.", "ωB97M-V": 6.25, "PBE0-D3(BJ)": 6.22, "r²SCAN-D4": 6.27, "B2GP-PLYP-D3(BJ)": 6.48}], "agreement": {"margin": 0.05, "all methods": {"on_each_member's_sign": {"agree": 4, "disagree": 0}, "on_each_pair's_order": {"agree": 5, "disagree": 1}}, "PBE0-D3(BJ) against ωB97M-V": {"on_each_member's_sign": {"agree": 4, "disagree": 0}, "on_each_pair's_order": {"agree": 5, "disagree": 0, "too_close_to_tell": 1}, "mean_difference": -0.118, "mean_absolute_difference_as_percent_of_the_mean_size": 1.6, "mean_absolute_difference_in_changes_between_members_as_percent_of_their_mean_size": 7.7}, "r²SCAN-D4 against ωB97M-V": {"on_each_member's_sign": {"agree": 4, "disagree": 0}, "on_each_pair's_order": {"agree": 5, "disagree": 0, "too_close_to_tell": 1}, "mean_difference": -0.13, "mean_absolute_difference_as_percent_of_the_mean_size": 1.9, "mean_absolute_difference_in_changes_between_members_as_percent_of_their_mean_size": 12.0}, "B2GP-PLYP-D3(BJ) against ωB97M-V": {"on_each_member's_sign": {"agree": 4, "disagree": 0}, "on_each_pair's_order": {"agree": 5, "disagree": 0, "too_close_to_tell": 1}, "mean_difference": 0.51, "mean_absolute_difference_as_percent_of_the_mean_size": 6.8, "mean_absolute_difference_in_changes_between_members_as_percent_of_their_mean_size": 33.3}, "CCSD(T) against ωB97M-V": {"on_each_member's_sign": {"agree": 2, "disagree": 0}, "on_each_pair's_order": {"agree": 1, "disagree": 0}, "mean_difference": 0.235, "mean_absolute_difference_as_percent_of_the_mean_size": 2.9, "mean_absolute_difference_in_changes_between_members_as_percent_of_their_mean_size": 10.1}}}, {"quantity": "the peak of the total cross section for ionisation by electrons, in Å²", "methods_and_checks": ["The binary-encounter-Bethe (BEB) model, on PySCF's Hartree–Fock orbitals with its threshold moved to DFT's ionisation energy, or on G₀W₀'s levels from ωB97X-D3(BJ). Both have core potentials beyond Ne. On 1 measured peak cross section of a transition metal's compound, BEB on Hartree–Fock's levels is off by 0.30 Å² (2.0%), but that is too few to judge."], "members": [{"member": "CuCp(PH3) (X = Cp)", "BEB on Hartree–Fock's levels": 17.2, "BEB on G₀W₀'s levels": 20.8}, {"member": "CuCl(PH3) (X = Cl)", "BEB on Hartree–Fock's levels": 10.4, "BEB on G₀W₀'s levels": 11.4}, {"member": "Cu(acac)(PH3) (X = acac, acetylacetonato)", "BEB on Hartree–Fock's levels": 20.7, "BEB on G₀W₀'s levels": 25.0}, {"member": "Cu(nacnac)(PH3) (X = nacnac, N,N'-dimethyl-2,4-pentanediiminato)", "BEB on Hartree–Fock's levels": 27.8, "BEB on G₀W₀'s levels": 33.3}], "agreement": {"BEB on G₀W₀'s levels against BEB on Hartree–Fock's levels": {"on_each_member's_sign": {"agree": 4, "disagree": 0}, "on_each_pair's_order": {"agree": 6, "disagree": 0}, "mean_difference": 3.6, "mean_absolute_difference_as_percent_of_the_mean_size": 18.9, "mean_absolute_difference_in_changes_between_members_as_percent_of_their_mean_size": 25.5}}}, {"quantity": "the mean static electronic polarisability, in Å³", "methods_and_checks": ["ωB97M-V without its VV10 term, in PySCF, with all electrons in x2c-TZVPPall and diffuse functions. The polarisability is the electronic part alone, from the dipole in small static fields. The check that follows covers only the members that are marked as within it. On 16 measured polarisabilities (of hydrides, halides, three metallocenes and OsO4), ωB97M-V is off by a mean of 0.31 Å³ (3.6%), which passes the limit of 6% that was set beforehand, as do its trends."], "members": [{"member": "CuCp(PH3) (X = Cp)", "ωB97M-V": 16.0}, {"member": "CuCl(PH3) (X = Cl)", "ωB97M-V": 9.84}, {"member": "Cu(acac)(PH3) (X = acac, acetylacetonato)", "ωB97M-V": 18.4}, {"member": "Cu(nacnac)(PH3) (X = nacnac, N,N'-dimethyl-2,4-pentanediiminato)", "ωB97M-V": 24.5}]}]}